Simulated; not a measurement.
{"formula": "HfTiFe", "space_group": "Imma", "property": "optical response and colour of a metal", "method": {"name": "r²SCAN", "program": "dft", "known_error": "In our tests on 21 metals, its reflectance near 633 nm missed the measured one by 4 percentage points in the median, but by 19 to 28 in copper, TiN and AuAl₂, and in an earlier test by 38 in VN."}, "notes": ["The spectrum is that of independent particles, without local fields or spin–orbit coupling. The free electrons' damping isn't calculated, but taken as 0.1 eV. The transitions between bands are smeared by 0.1 eV, and their lifetimes, which would smooth peaks and dips, are left out.", "A reflectance is a flat surface's at normal incidence, and the colour is that of its mirror reflection in daylight. They and ε are means over polarisations. The film is free-standing and has that mean ε, and the sunlight is AM1.5G. The sphere is far smaller than the wavelength, and a value for a range is a mean over photon energy.", "These are the figures of the magnetic order that is given, and can change much with that order. The plasma energy and colour can be far off if the moments are false.", "The lowest plasmon is taken as the first energy at which ε₁ rises through zero with an ε₂ under 2, or under 5 if that zero is sharp. The strongest peak of energy loss can lie far higher. Over 8 eV ε₁ often grazes zero, so the plasmon can be many eV wide, and another zero could have counted. Its energy hasn't been tested against measurement.", "The remaining notes are on the crystal's structure and ground state.", "r²SCAN puts the magnetic metals Cr, Fe and Co too low in energy beside many of their compounds, so one that has been made can seem unstable, most of all where that element is among its competing phases.", "r²SCAN can give a metal moments that are too large, or that the real one lacks, and can choose the wrong order."], "structure": {"cell": {"a": 5.159, "b": 5.413, "c": 7.045}, "sites": [["Hf", "4e", 0, 0.25, 0.6175], ["Ti", "4a", 0, 0, 0], ["Fe", "4c", 0.25, 0.25, 0.25]], "relaxed_in": "r²SCAN", "starting_structure": "a calculated one from the Alexandria database"}, "values": {"unscreened_plasma_energy_of_free_electrons_eV": 2.86, "least_unscreened_plasma_energy_over_polarisations_eV": 2.35, "polarisation_of_plasmon_and_onset": "along a", "lowest_plasmon_eV": 8.72, "interband_onset_eV": null, "reflectance_percent": {"450 nm": 55, "550 nm": 60, "633 nm": 59, "650 nm": 59}, "permittivity_at_633_nm": {"ε1": 0.96, "ε2": 29}, "interband_ε2": {"0.5 eV": 55, "0.75 eV": 56, "1 eV": 47, "1.25 eV": 35, "1.5 eV": 30, "2 eV": 28, "3 eV": 15, "5 eV": 7.8}, "colour_CIELAB": {"L*": 81, "a*": -2, "b*": 4, "C*": 4}, "sunlight_absorbed_by_an_opaque_piece_percent": 40, "daylight_through_a_10_nm_film_percent": 17, "width_of_hyperbolic_range_eV": 0.0, "absorption_of_a_small_sphere_in_water_um2_per_um3": {"400 to 700 nm": 13, "700 to 1350 nm": 4.1}, "mean_interband_ε2_from_800_to_2500_nm": 45}, "ground_state": {"method": "r²SCAN", "program": "dft", "energy_above_hull_meV_per_atom": 20, "magnetic_order": "ferrimagnetic"}, "notes_on_the_results": {"notes": ["The free electrons' plasma energy is 2.86 eV (3.4 along a, 2.8 along b and 2.3 along c). The plasmon is given for light polarised along a, where the crystal conducts best. That polarisation's ε₁ first rises through zero at 0.52 eV, but with an ε₂ of 72 that is too damped to count as a plasmon. The lowest zero that is sharp, or has little loss, is the plasmon at 8.72 eV.", "For light polarised along a, the ε₂ of the transitions between bands is already over 1 at 0.3 eV, the lowest energy that is looked at, so no onset is given. A clear window, in which it stays under 1 just above the plasmon, is looked for only where the plasmon lies under 5 eV.", "At 633 nm, by axis, ε is −2.3 + 30i along a, 3.9 + 24i along b and 1.2 + 32i along c. Depending on the polarisation, it reflects 61% along a, 54% along b and 60% along c, a contrast of 7 points.", "The absorption of a small sphere of it in water has no strong, clear peak between 0.5 and 5 eV, but rises to 69 μm² per μm³ by 5 eV. The sphere's plasmon needs ε₁ near −3.5 and a small ε₂.", "From 1.06 eV to 1.50 eV, ε₁ is negative for one polarisation and positive for another, and that is the widest of several such stretches. But to count as hyperbolic it has to be larger in size than ε₂ in both, and no such range is 0.05 eV wide. Within that stretch it comes nearest at 1.20 eV, where ε is 0.03 + 38i along a, −2.5 + 38i along b and 8.3 + 36i along c."]}, "run_times": {"this_property": ["r²SCAN single point with independent-particle optics (6 atoms, 10×10×10 k-mesh, 116 bands, k·p interpolation between the k-points, spin-polarised): 69 s on 16 vCPUs (AMD EPYC)."]}}